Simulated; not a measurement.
{"formula": "CoCrO4", "space_group": "Cmcm", "property": "vacancy", "of": {"defect": "O vacancy", "site": ["O", "8f", 0, 0.2455, 0.0418], "charge": 0}, "method": {"name": "r²SCAN+U (U = 2.3 eV on Co and 1 eV on Cr) supercell, relaxed in a fixed cell", "program": "dft", "known_error": ""}, "notes": ["It is in an antiferromagnetic supercell of 96 atoms that repeats every 11.2 Å.", "With a U, the energy of elemental O has a shift that is fitted to measured formation enthalpies.", "In the compound the chemical potential of O is at most its element's, and wherever it is lower, the vacancy costs less by as much.", "Only the neutral defect was calculated, though in a crystal with a gap a charged one may cost less.", "An element's sites are numbered in the order in which the structure lists them.", "The remaining notes are on the crystal's structure and ground state.", "In our tests on oxides, the gap in r²SCAN with a U missed measured ones by 0.5 eV on average, and was about as often too wide as too narrow.", "r²SCAN+U can choose the wrong magnetic order, or give one to a crystal that really has none."], "values": {"formation_energy_with_its_atom_put_in_its_element_eV": 3.21, "element_as": "O₂'s fitted energy", "change_of_net_moment_muB": 2.0}, "structure": {"cell": {"a": 5.504, "b": 8.242, "c": 6.291}, "sites": [["Co", "4a", 0, 0, 0], ["Cr", "4c", 0, 0.359, 0.25], ["O", "8f", 0, 0.2455, 0.0418], ["O", "8g", 0.2527, 0.4753, 0.25]], "relaxed_in": "r²SCAN+U (U = 2.3 eV on Co and 1 eV on Cr)", "starting_structure": "a measured one from the Crystallography Open Database"}, "ground_state": {"method": "r²SCAN+U", "program": "dft", "energy_above_hull_meV_per_atom": 0, "magnetic_order": "antiferromagnetic"}, "notes_on_the_results": {"notes": ["Of the sites that DFT relaxed, the cheapest is O1.", "Relaxing moves the nearest atom, Cr, by 0.38 Å outwards.", "The crystal's gap in r²SCAN+U is 1.77 eV, and the vacancy leaves 1.0 electrons in it, about 0.6 eV above the valence band.", "Taken as a simple anion's, the vacancy frees two electrons. A U can hold them on single atoms, so relaxations were started with them on chosen atoms, and with none chosen. In the lowest, they go mainly to 1 Cr at 1.6 Å from the empty site. The moment within that atom's sphere is 1.4 μB, against 0.0 in the crystal. Of the three starts, one ended in that state. The start on 1 Cr at 1.6 Å and 1 Cr at 3.4 Å ended with them on 1 Cr at 1.6 Å, 0.04 eV higher. The start with none chosen ended with them on no single atom with a U, 0.28 eV higher, and with a net moment of 0.0 μB in the cell against the lowest's 2.0. Other placements may be lower.", "A learned potential (PET-OMat) gave DFT its first guesses, and found no other low minimum by pushing the atoms around this vacancy. Also relaxed: O2, 0.95 eV higher (its largest move is Cr's 0.37 Å and its highest filled level lies about 1.1 eV above the valence band); another O2, 0.98 eV higher (its largest move is Cr's 0.38 Å and its highest filled level lies about 1.2 eV above the valence band)."]}, "run_times": {"this_property": ["The learned potential PET-OMat, relaxations of a supercell with a vacancy (95 atoms, 3 defect positions): 3.2 min on 16 vCPUs (AMD EPYC).", "r²SCAN+U single point, 5 runs (spin-polarised): from 13 s (24 atoms, 64 k-points) to 4.2 min (95 atoms, 9 k-points) on 16 vCPUs (AMD EPYC), summing to 13 min.", "r²SCAN+U single point (24 atoms, 36 k-points, spin-polarised): 27 s on 4 vCPUs (AMD EPYC).", "r²SCAN+U relaxation in a fixed cell, 10 runs (9 k-points, spin-polarised): from 2.6 min (96 atoms, 5 steps) to 15 min (95 atoms, 8 steps) on 16 vCPUs, summing to 83 min.", "Together these used 26 vCPU-hours.", "Its runs, timed or not, include those on the perfect crystal, but not any shared ones behind its element's energy."]}}